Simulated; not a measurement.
{"formula": "Ca8In2Ga", "space_group": "C2/m", "property": "magnetic ground state among collinear orders", "method": {"name": "r²SCAN", "program": "dft", "known_error": "On metals with no moment on V to Ni or in an f shell in our tests, it told rightly whether a magnet has a net moment or is an antiferromagnet in 4 of 7, gave moments to 7 of 18 that have no magnetic order, and made weak magnets' moments several times too large. Its competing phases and elements may have used any of our builds. Put on one zero, their energies agreed within 0.13 meV per atom in nine of ten, but about one magnetic run in fifty ended in another state."}, "notes": ["The moments are spins alone, and a site's is that within a sphere whose radius is about 0.4 of its atom's shortest bond.", "A label such as Ca1 counts that element's sites, in the structure's order.", "The polarisation is averaged over about 0.1 eV."], "caution": "Some of these results are doubtful; see the notes after them.", "structure": {"cell": {"a": 18.834, "b": 5.45, "c": 7.46, "beta": 110.54}, "sites": [["Ca", "4i", 0.0974, 0, 0.4345], ["Ca", "4i", 0.1602, 0, 0.9511], ["Ca", "4i", 0.2968, 0, 0.7067], ["Ca", "4i", 0.4774, 0, 0.2119], ["In", "4i", 0.322, 0, 0.3048], ["Ga", "2a", 0, 0, 0]], "relaxed_in": "r²SCAN", "starting_structure": "a calculated one from the Alexandria database"}, "values": {"magnetic_order": "ferromagnetic", "kind_of_order_is_decided_in_this_method": false, "net_moment_μB_per_formula_unit": 0.88, "magnetisation_T": 0.029, "site_moments_μB": {"Ca1": 0.05, "Ca3": 0.04, "Ca4": 0.04, "Ga": -0.11}, "spin_polarisation_at_fermi_level_percent": 65, "list_of_orders": [{"order": "parallel spins", "energy_meV_per_magnetic_atom": 0}, {"order": "no moments", "energy_meV_per_magnetic_atom": 31}]}, "ground_state": {"method": "r²SCAN", "program": "dft", "energy_above_hull_meV_per_atom": 3}, "notes_on_the_results": {"notes": ["By their coarse meshes of k-points, the list's energies can be several meV off.", "The magnetic order is undecided, since no order with opposed spins was tried. The values are for parallel spins. DFT often gives a metal weak moments that the real one lacks, so this one's may not be real.", "This is the lowest state found from two collinear starts. The list's distances and energies, per Ga, are from rougher runs with fewer k-points, on the structure relaxed from parallel spins. With the full k-points, and relaxed only where that promised a gain, the best other state lies 38 meV per Ga higher. Most of the moment lies outside the spheres of the atoms that count as magnetic, so these energies aren't couplings between those atoms' spins.", "It isn't a half-metal: the minority spin has a gap of 0.11 eV, but the Fermi level lies 0.25 eV above it."]}}